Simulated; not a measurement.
{"formula": "Cs3AuO", "space_group": "P6_3/mmc", "property": "large polarons", "method": {"name": "r²SCAN+rVV10, by Fröhlich's model and Feynman's solution of it, from the band masses, the Born charges and the vibrations at Γ, with the response to a field in r²SCAN", "program": "dft", "known_error": "In our tests on six simple semiconductors and halides, the electrons' coupling lay within 20% of the value that follows from measurements in five (listed by Devreese, arXiv:cond-mat/0004497) and was half of it in CuCl (whose measured phonon we took from memory), and holes, edges of d or f bands and compounds of Pb, Bi or Po weren't tested."}, "notes": ["Spin–orbit coupling is left out. Where an edge is made of the levels of Au, other than s levels, it can change that carrier's mass severalfold, and the other values change with the mass.", "Masses are in electron masses, at the polar phonons' energy from each band edge, and α is the Fröhlich coupling. The model leaves out short-range forces, which can trap a carrier whatever its α.", "The remaining notes are on the crystal's structure and ground state.", "In our tests on compounds of Rh, Ir, Pd, Pt or Au with oxygen or a halogen, the gap in r²SCAN+rVV10 was typically 30 to 50% narrower than HSE06's, which may itself be too wide."], "caution": "Some of these results are doubtful; see the notes after them.", "values": {"electron_frohlich_coupling": null, "electron_polaron_binding_meV": null, "electron_polaron_mass_m_e": null, "hole_frohlich_coupling": null, "hole_polaron_binding_meV": null, "hole_polaron_mass_m_e": null, "mean_longitudinal_polar_phonon_meV": null}, "structure": {"cell": {"a": 7.7, "c": 6.928}, "sites": [["Cs", "6h", 0.8376, 0.6752, 0.25], ["Au", "2c", "1/3", "2/3", 0.25], ["O", "2a", 0, 0, 0]], "relaxed_in": "r²SCAN+rVV10", "starting_structure": "a measured one from the Crystallography Open Database"}, "ground_state": {"method": "r²SCAN+rVV10", "program": "dft", "energy_above_hull_meV_per_atom": 0, "magnetic_order": "none"}, "notes_on_the_results": {"notes": ["A polar vibration is so soft that the coupling depends on small errors in the forces. The lowest polar one lies at 26 cm⁻¹, and its kinetic energy is 68% Au and 31% Cs. Adding (2.5 meV)² to the square of each vibration's energy changes the coupling by more than our limit of 8%.", "ε∞ is 4.46 and ε₀ is 9.86, and 1/ε∞ − 1/ε₀, as a mean over directions, is 0.122. The longitudinal polar modes that screen most lie between 5 and 39 meV. One mean stands for them only roughly. Of all this, only ε∞ counts as a value.", "Electrons, at M: the conductivity mass is 0.47, and α uses ⟨√m⟩² = 0.55. Summed over the polar modes, α is 2.70, and with a mean phonon of 19 meV the length √(ħ/2mω) is 19.1 Å. The polaron is bound by 53.3 meV, and its mass is 0.93. With the band's anisotropy, the coupling is taken to add to the polaron's mass as α = 3.19 would in a round band. By direction and band, the masses run from about 0.24 to 1.2 or more, so one mass stands for them only roughly. None of these numbers for the electrons counts as a value, since they rest on that soft vibration.", "Holes, at K: the conductivity mass is 9.9, and α uses ⟨√m⟩² = 10. Summed over the polar modes, α is 11.58, and with a mean phonon of 19 meV the length √(ħ/2mω) is 4.4 Å. The polaron is bound by 323 meV, and its mass is 2900. The polaron's binding and mass are unsure, since so strongly coupled a carrier may well trap itself and hop, which a large polaron's model doesn't describe. None of these numbers for the holes counts as a value, since they rest on that soft vibration.", "The remaining notes are on the crystal's structure and ground state.", "Its volume ends 5% smaller than in the measured structure from which it began, which is beyond the usual error."]}, "run_times": {"this_property": ["r²SCAN+rVV10 finite-difference Γ-point phonons with their ground state (10 atoms, 4×4×4 k-mesh): 35 s on 16 vCPUs (AMD EPYC).", "r²SCAN DFPT permittivity and Born charges with their ground state (10 atoms, 4×4×4 k-mesh, further k-points of its own for the field's response): 18 s on 16 vCPUs (AMD EPYC).", "r²SCAN+rVV10 single point with band energies, 2 runs (10 atoms, 36 k-points): 7 s (bands at 49 k-points) and 13 s (bands at 57 k-points) on 16 vCPUs (AMD EPYC).", "r²SCAN+rVV10 single point with band energies (10 atoms, 36 k-points, bands at 1 k-point): 10 s on 4 vCPUs (AMD EPYC).", "Together these used 20 vCPU-minutes."]}}